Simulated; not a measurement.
{"formula": "Ba2PtIn2", "space_group": "C2/m", "property": "optical response and colour of a metal", "method": {"name": "r²SCAN", "program": "dft", "known_error": "In our tests on 21 metals, its reflectance near 633 nm missed the measured one by 4 percentage points in the median, but by 19 to 28 in copper, TiN and AuAl₂, and in an earlier test by 38 in VN."}, "notes": ["The spectrum is that of independent particles, without local fields or spin–orbit coupling. The free electrons' damping isn't calculated, but taken as 0.1 eV. The transitions between bands are smeared by 0.1 eV, and their lifetimes, which would smooth peaks and dips, are left out.", "A reflectance is a flat surface's at normal incidence, and the colour is that of its mirror reflection in daylight. They and ε are means over polarisations. The film is free-standing and has that mean ε, and the sunlight is AM1.5G. The sphere is far smaller than the wavelength, and a value for a range is a mean over photon energy. The dip is the lowest clear local minimum from 390 to 750 nm, and its place is only rough.", "The lowest plasmon is taken as the first energy at which ε₁ rises through zero with an ε₂ under 2, or under 5 if that zero is sharp. The strongest peak of energy loss can lie far higher. Over 8 eV ε₁ often grazes zero, so the plasmon can be many eV wide, and another zero could have counted. Its energy hasn't been tested against measurement."], "values": {"unscreened_plasma_energy_of_free_electrons_eV": 2.93, "least_unscreened_plasma_energy_over_polarisations_eV": 1.73, "polarisation_of_plasmon_and_onset": "in the direction in which the crystal conducts best", "lowest_plasmon_eV": 9.69, "interband_onset_eV": null, "reflectance_percent": {"450 nm": 41, "550 nm": 44, "633 nm": 50, "650 nm": 50}, "permittivity_at_633_nm": {"ε1": -1.8, "ε2": 13}, "dip_in_reflectance": {"wavelength_nm": 430, "reflectance_percent": 40}, "interband_ε2": {"0.5 eV": 53, "0.75 eV": 36, "1 eV": 21, "1.25 eV": 17, "1.5 eV": 15, "2 eV": 12, "3 eV": 8.9, "5 eV": 3.6}, "plasmonic_quality_−ε1/ε2_at_633_nm": 0.14, "colour_CIELAB": {"L*": 73, "a*": 3, "b*": 4, "C*": 5}, "sunlight_absorbed_by_an_opaque_piece_percent": 47, "daylight_through_a_10_nm_film_percent": 40, "width_of_hyperbolic_range_eV": 0.0, "absorption_of_a_small_sphere_in_water_um2_per_um3": {"400 to 700 nm": 24, "700 to 1350 nm": 7.9}, "mean_interband_ε2_from_800_to_2500_nm": 26}, "structure": {"cell": {"a": 13.046, "b": 4.395, "c": 12.576, "beta": 114.16}, "sites": [["Ba", "4i", 0.0045, 0, 0.1572], ["Ba", "4i", 0.1942, 0, 0.6254], ["Pt", "4i", 0.3214, 0, 0.1781], ["In", "4i", 0.3024, 0, 0.9409], ["In", "4i", 0.4786, 0, 0.6137]], "relaxed_in": "r²SCAN", "starting_structure": "a calculated one from the Alexandria database"}, "ground_state": {"method": "r²SCAN", "program": "dft", "energy_above_hull_meV_per_atom": 54, "magnetic_order": "none"}, "notes_on_the_results": {"notes": ["The free electrons' plasma energy is 2.93 eV (3.9 along b, 2.7 at 36° from c and 1.7 at 12° from a). The plasmon is given for light polarised in the direction in which the crystal conducts best. That polarisation's ε₁ first rises through zero at 6.18 eV, but with an ε₂ of 3.1 that is too damped to count as a plasmon. With such a loss a zero counts only if its width is under a fifth of its energy, and this one's width is more than that energy. The lowest zero that is sharp, or has little loss, is the plasmon at 9.69 eV.", "For light polarised in the direction in which the crystal conducts best, the ε₂ of the transitions between bands is already over 1 at 0.3 eV, the lowest energy that is looked at, so no onset is given. A clear window, in which it stays under 1 just above the plasmon, is looked for only where the plasmon lies under 5 eV.", "At 633 nm, by axis, ε is −4.3 + 9.0i along b, −2.0 + 17i at 49° from c and 0.85 + 11i at 25° from a. Depending on the polarisation, the reflectance runs from 43 to 54%, a contrast of 11 points.", "The absorption of a small sphere of it in water has no strong, clear peak between 0.5 and 5 eV, but rises to 111 μm² per μm³ by 5 eV. The sphere's plasmon needs ε₁ near −3.5 and a small ε₂.", "From 1.00 eV to 3.36 eV, ε₁ is negative for one polarisation and positive for another, and that is the widest of several such stretches. But to count as hyperbolic it has to be larger in size than ε₂ in both, and no such range is 0.05 eV wide. Within that stretch it comes nearest at 1.32 eV, where ε is −14 + 17i along b and 6.4 + 16i at 29° from a."]}, "run_times": {"this_property": ["r²SCAN single point with independent-particle optics (10 atoms, 200 k-points, 100-point k-mesh for the optics, 185 bands, k·p interpolation between the k-points): 55 s on 16 vCPUs (Intel Xeon)."]}}